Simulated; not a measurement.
{"series": "Capture at the levels of In_Ga–O_i in β-Ga₂O₃", "what_changes": "the charge", "about": "These values are gathered from the members' own records, and the series may have further members that aren't given here. A pair of members is compared in the methods that have both. The methods disagree on it if two put it in opposite orders, each by more than any stated margin, and it's otherwise too close to tell if one is within that margin. Signs are counted likewise. A percentage is null where the mean size is within the margin. Agreement between methods doesn't show that they're right.", "quantities": [{"quantity": "the level above the valence band, in eV", "methods_and_checks": ["DFT, in supercells of 120 to 224 sites, with the screened hybrid HSE06, r²SCAN with 1/ε∞ of exact exchange (DD-r²SCAN), the middle-range hybrid HISS and plain r²SCAN. Each has its own band edges and its own curves, along the line between the two charges' minima. A small v is a vacancy. HSE06's levels passed their lab check, missing 55 measured ones, mostly in Si, Ge and GaN, by 0.13 eV on average (10% of the gap), while HISS's and r²SCAN's failed it. HSE06's differences within a host missed by 0.14 eV, nearly their own mean size, its only three in oxides were about 0.4 eV too shallow, and no gate oxide or silicon nitride was checked."], "members": [{"member": "(+2/+1)", "note": "It lies on site 2 of Ga's 2 kinds (6 O at a mean 2.00 Å in the crystal). Its own record has further notes. It's outside the gap in r²SCAN.", "HSE06": 0.72, "DD-r²SCAN": 1.21, "HISS": 1.29}, {"member": "(0/-1)", "note": "It lies on site 2 of Ga's 2 kinds (6 O at a mean 2.00 Å in the crystal). -1 is never the stable charge. Its own record has further notes.", "HSE06": 3.17, "DD-r²SCAN": 3.76, "HISS": 3.88, "r²SCAN": 2.1}, {"member": "(-1/-2)", "note": "It lies on site 2 of Ga's 2 kinds (6 O at a mean 2.00 Å in the crystal). -1 is never the stable charge.", "HSE06": 2.97, "DD-r²SCAN": 3.79, "HISS": 3.65, "r²SCAN": 2.17}]}, {"quantity": "the mean of the two charges' relaxation energies, in eV", "methods_and_checks": ["DFT, in supercells of 120 to 224 sites, with the screened hybrid HSE06, r²SCAN with 1/ε∞ of exact exchange (DD-r²SCAN), the middle-range hybrid HISS and plain r²SCAN. Each has its own band edges and its own curves, along the line between the two charges' minima. A small v is a vacancy. These missed their lab check: 20 in HSE06, mostly in GaN, were too large by 0.17 eV on average (53% of their mean), as an offset and not a factor, though changes within a host were good to 28%."], "members": [{"member": "(+2/+1)", "note": "It lies on site 2 of Ga's 2 kinds (6 O at a mean 2.00 Å in the crystal). Its own record has further notes. HSE06's, DD-r²SCAN's, HISS's and r²SCAN's rest on an extended curve.", "HSE06": 3.17, "DD-r²SCAN": 3.48, "HISS": 3.86, "r²SCAN": 2.32}, {"member": "(0/-1)", "note": "It lies on site 2 of Ga's 2 kinds (6 O at a mean 2.00 Å in the crystal). -1 is never the stable charge. Its own record has further notes. HSE06's, DD-r²SCAN's, HISS's and r²SCAN's rest on an extended curve."}, {"member": "(-1/-2)", "note": "It lies on site 2 of Ga's 2 kinds (6 O at a mean 2.00 Å in the crystal). -1 is never the stable charge.", "HSE06": 1.83, "DD-r²SCAN": 1.99, "HISS": 2.06, "r²SCAN": 1.56}]}, {"quantity": "the classical barrier to capturing an electron, in eV, where the level is in the gap and the curves give one under 2.5", "methods_and_checks": ["DFT, in supercells of 120 to 224 sites, with the screened hybrid HSE06, r²SCAN with 1/ε∞ of exact exchange (DD-r²SCAN), the middle-range hybrid HISS and plain r²SCAN. Each has its own band edges and its own curves, along the line between the two charges' minima. A small v is a vacancy. These missed their lab check: half of 16 in HSE06 were 0.12 to 2.3 eV where the measured activation energy is under 0.09, so a high one doesn't show that the real capture is slow."], "members": [{"member": "(+2/+1)", "note": "It lies on site 2 of Ga's 2 kinds (6 O at a mean 2.00 Å in the crystal). Its own record has further notes. HSE06's, DD-r²SCAN's and HISS's rest on an extended curve.", "HSE06": 0.09, "DD-r²SCAN": 0.03}, {"member": "(0/-1)", "note": "It lies on site 2 of Ga's 2 kinds (6 O at a mean 2.00 Å in the crystal). -1 is never the stable charge. Its own record has further notes. HSE06's rests on an extended curve."}, {"member": "(-1/-2)", "note": "It lies on site 2 of Ga's 2 kinds (6 O at a mean 2.00 Å in the crystal). -1 is never the stable charge.", "HSE06": 0.07, "DD-r²SCAN": 0.02, "HISS": 0.03}]}, {"quantity": "the classical barrier to capturing a hole, in eV, where the level is in the gap and the curves give one under 2.5", "methods_and_checks": ["DFT, in supercells of 120 to 224 sites, with the screened hybrid HSE06, r²SCAN with 1/ε∞ of exact exchange (DD-r²SCAN), the middle-range hybrid HISS and plain r²SCAN. Each has its own band edges and its own curves, along the line between the two charges' minima. A small v is a vacancy. These missed their lab check: half of 16 in HSE06 were 0.12 to 2.3 eV where the measured activation energy is under 0.09, so a high one doesn't show that the real capture is slow."], "members": [{"member": "(+2/+1)", "note": "It lies on site 2 of Ga's 2 kinds (6 O at a mean 2.00 Å in the crystal). Its own record has further notes."}, {"member": "(0/-1)", "note": "It lies on site 2 of Ga's 2 kinds (6 O at a mean 2.00 Å in the crystal). -1 is never the stable charge. Its own record has further notes.", "r²SCAN": 0.01}, {"member": "(-1/-2)", "note": "It lies on site 2 of Ga's 2 kinds (6 O at a mean 2.00 Å in the crystal). -1 is never the stable charge. HSE06's, DD-r²SCAN's and HISS's rest on an extended curve."}]}]}